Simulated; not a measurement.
{"formula": "Ca2Ni6BP", "space_group": "R-3m", "property": "electric field gradients and quadrupole couplings", "method": {"name": "r²SCAN", "program": "our DFT code", "known_error": "In our tests on 74 crystals, 83 quadrupole couplings of various elements lay typically 10% from the measured ones, and within 25% four times in five, though small ones can be far off."}, "notes": ["The gradients are for atoms at rest. Vzz is the tensor's principal value of largest size. A coupling is the size of eQVzz/h, for the isotope's tabulated quadrupole moment Q (Stone, IAEA, INDC(NDS)-0833, 2021).", "The gradient at Ni is less sure than the known error says. In our repeats of gradients over 0.3 × 10²¹ V/m² that passed our other checks, our DFT code's and VASP's sizes differed by over a quarter at 17 of 48 sites of Ni and 12 of 44 of Ir, against 4% of all others."], "caution": "Some of these results are doubtful; see the notes after them.", "structure": {"cell": {"a": 5.472, "c": 15.795}, "sites": [["Ca", "6c", 0, 0, 0.2168], ["Ni", "18h", 0.1483, 0.8517, 0.6111], ["B", "3a", 0, 0, 0], ["P", "3b", 0, 0, 0.5]], "relaxed_in": "r²SCAN", "starting_structure": "a calculated one from the Alexandria database"}, "values": {"sites": {"Ca": {"Vzz_1e21_V_per_m2": -1.0, "asymmetry": 0.0, "isotope": "43Ca", "quadrupole_coupling_size_MHz": 0.986, "highest_NQR_line_MHz": 0.211}, "Ni": {"Vzz_1e21_V_per_m2": -1.04, "asymmetry": 0.18, "isotope": "61Ni", "quadrupole_coupling_size_MHz": 4.09, "highest_NQR_line_MHz": 2.05}, "B": {"Vzz_1e21_V_per_m2": 0.51, "asymmetry": 0.0, "Vzz_axis": "along c", "isotope": "11B", "quadrupole_coupling_size_MHz": 0.503, "highest_NQR_line_MHz": 0.251}, "P": {"Vzz_1e21_V_per_m2": -3.9, "asymmetry": 0.0}}}, "ground_state": {"method": "r²SCAN", "program": "our DFT code", "energy_above_hull_meV_per_atom": 69, "magnetic_order": "none"}, "notes_on_the_results": {"notes": ["By Löwdin's projections, B's p orbital along the axis of Vzz holds 1.01 electrons, and the two across it 1.03 each on average. These counts move charge from anions to cations, so they compare only between sites with like neighbours, and to about 0.03 electron. In our tests an imbalance of under 0.2 electron followed the gradient poorly.", "At Ca, Ni and P, a coarser mesh of k-points may change the gradient by up to a quarter, or by 0.04 × 10²¹ V/m² where it is small."]}, "run_times": {"this_property": ["Our DFT code, r²SCAN single point with electric field gradients, 2 runs (10 atoms): 15 s (1,600 k-points) and 18 s (15×15×15 k-mesh) on 16 vCPUs (AMD EPYC).", "Our DFT code, r²SCAN single point (10 atoms, 9×9×9 k-mesh): 30 s on 4 vCPUs (AMD EPYC).", "Together these used 11 vCPU-minutes."]}}